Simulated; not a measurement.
{"formula": "RbPaCl6", "space_group": "R-3m", "property": "orbital make-up of the electronic states", "method": {"name": "r²SCAN+rVV10, with Löwdin's projections of the states", "program": "our DFT code", "known_error": "In our tests on 61 crystals, our DFT code and VASP agreed within 0.05 eV on a centre and 1 point on a share nine times in ten, but another choice of orbitals often changes a share by 10 to 60% of itself, and typically moves a centre by 0.1 eV, or by 0.3 for an early metal's d and 0.7 for a metal's p."}, "notes": ["Our DFT code projects the states on free atoms' orbitals, made orthogonal by Löwdin's method, and our own script averages over energy, so counts and shares are approximate.", "A shell's centre is the mean energy of the middle 80% of its filled states, over all its element's atoms, and its marks are the means around their 10% and 90% points. Its count includes its share of the bonds, so a formally empty shell has one too.", "Energies are from the valence-band top, and states are counted down to −12 eV, or −17 for Rb 4p, Pa 6d and Cl 3p. A shell may have gaps between its marks, so its centre is a mean and needn't be a level. Weight in a distant band can pull a mark far out, and the centre too.", "In reality the 5f states of Pa are much changed by spin–orbit coupling and by correlation, which are left out, so their figures are only a rough guide.", "The shares of the highest filled and the lowest empty state are means over any states that are degenerate with them. Those within 0.3 eV can differ, since a flatter band nearby can outweigh that state.", "The rest of the states lies in shells that aren't named, such as most elements' outer s, or in no orbital, as between the atoms. Most metals' empty p shells aren't projected on, so their neighbours' counts and shares take in part of that weight.", "The d shell of Pa is wide enough to take in part of the neighbours' states, so its weight in the filled states can be too high.", "These states are calculated without spin–orbit coupling, which would split Rb 4p.", "The remaining notes are on the crystal's structure and ground state.", "Few compounds of Pa have been made, so a missing competing phase is likelier than usual.", "Where empty 5f levels set the gap, that in r²SCAN+rVV10 can be far narrower than a hybrid functional's, and we haven't tested it against measurement.", "With spin–orbit coupling a gap in r²SCAN+rVV10 is usually too narrow, so it needn't be nearer the real one than the gap without."], "caution": "The crystal's structure or ground state is in some doubt; see the notes after the results.", "structure": {"cell": {"a": 9.724, "c": 9.093}, "sites": [["Rb", "3a", 0, 0, 0], ["Pa", "3b", 0, 0, 0.5], ["Cl", "18h", 0.1221, 0.8779, 0.6655]], "relaxed_in": "r²SCAN+rVV10", "starting_structure": "a calculated one from the Alexandria database"}, "values": {"filled_shells": {"Rb 4p": {"electrons_per_atom": 6.0, "centre_eV": -8.86, "lower_mark_eV": -8.9, "upper_mark_eV": -8.8}, "Pa 6d": {"electrons_per_atom": 2.5, "centre_eV": null, "lower_mark_eV": null, "upper_mark_eV": -1.8}, "Pa 5f": {"electrons_per_atom": 1.6, "centre_eV": -1.27, "lower_mark_eV": -1.8, "upper_mark_eV": -0.8}, "Cl 3p": {"electrons_per_atom": 5.3, "centre_eV": -1.5, "lower_mark_eV": -2.8, "upper_mark_eV": -0.6}}, "shares_within_0.3_eV_of_the_valence_band_top_percent": {"Cl 3p": 98, "Pa 5f": 1}, "shares_within_0.3_eV_of_the_conduction_band_bottom_percent": {"Pa 5f": 96, "Cl 3p": 3, "the rest": 1}, "shares_of_the_highest_filled_state_percent": {"Cl 3p": 100}, "shares_of_the_lowest_empty_state_percent": {"Pa 5f": 100}}, "ground_state": {"method": "r²SCAN+rVV10", "program": "our DFT code", "energy_above_hull_meV_per_atom": 14, "magnetic_order": "none"}, "notes_on_the_results": {"notes": ["Part of Pa 6d lies far down, among the s bands, which pull its lower mark down to −13.9 eV, and can pull its centre too, which comes out at −4.67 eV, so neither is given as a value.", "The highest energy at which Rb 4p holds most of the states is −8.82 eV, and the next band begins 5.65 eV above that.", "The remaining notes are on the crystal's structure and ground state.", "The crystal's relaxation began in space group C2/m with 8 atoms in the primitive cell, and ended within 0.03 Å of the higher symmetry of space group R-3m.", "The crystal's strongest bonds, judged by their lengths, formed layers before its relaxation, and now form a three-dimensional network.", "The crystal lies 14 meV per atom above another structure of this formula, one from our own calculations in space group R-3."]}, "run_times": {"this_property": ["Our DFT code, r²SCAN+rVV10 single point with density of states (8 atoms, 4×4×4 k-mesh, 9×9×9 k-mesh for the density of states): 13 s on 16 vCPUs (AMD EPYC)."]}}